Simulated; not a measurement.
{"formula": "Y3AsS2", "space_group": "Immm", "property": "Bader charges", "method": {"name": "r²SCAN, with Bader's analysis of the density", "program": "our DFT code", "known_error": "In our tests on over 100 crystals, our DFT code's and VASP's mean charges of an element differed by 0.01 e in the median, and by about 0.3 e at most, in perchlorates, where our DFT code's match a calculation with all the electrons."}, "notes": ["A Bader charge is not an oxidation state: in a salt it's usually smaller, and in an alloy it also counts how the atoms share the space.", "Our own script averages the atoms' charges, and gives any maximum of the density on a bond between two like atoms of a non-metal or metalloid to those atoms.", "Electrons between the atoms, as in an electride, count as an atom's unless the density has a maximum there."], "structure": {"cell": {"a": 3.99, "b": 5.634, "c": 11.921}, "sites": [["Y", "2a", 0, 0, 0], ["Y", "4i", 0, 0, 0.3323], ["As", "2d", 0.5, 0, 0.5], ["S", "4j", 0.5, 0, 0.1664]], "relaxed_in": "r²SCAN", "starting_structure": "a calculated one from the Alexandria database"}, "values": {"mean_charges_e": {"Y": 1.77, "As": -1.99, "S": -1.66}, "mean_basin_volumes_Å3": {"Y": 15.4, "As": 32.0, "S": 27.9}}, "ground_state": {"method": "r²SCAN", "program": "our DFT code", "energy_above_hull_meV_per_atom": 0, "magnetic_order": "none"}, "run_times": {"this_property": ["Our DFT code, r²SCAN single point with Bader charges (6 atoms, 648 k-points): 17 s on 4 vCPUs (AMD EPYC)."]}}